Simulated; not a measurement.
{"series": "Core levels of the products of the adsorption of MoO2Cl2 on the Cl-ended (100) faces of Si and Ge", "what_changes": "the share of Ge", "about": "These values are gathered from the members' own records, and the series may have further members that aren't given here. A pair of members is compared in the methods that have both. The methods disagree on it if two put it in opposite orders, each by more than any stated margin, and it's otherwise too close to tell if one is within that margin. Signs are counted likewise. A percentage is null where the mean size is within the margin. Agreement between methods doesn't show that they're right.", "quantities": [{"quantity": "Mo 3d5/2 binding energy from the clean face's vacuum level, in eV", "methods_and_checks": ["Plane-wave PAW DFT in VASP 6.6.1, as the difference of total energies with and without a core hole, corrected on a surface for the hole's periodic images. Each functional takes the same structure, which r²SCAN+rVV10 in our DFT code relaxed, mostly from a learned potential's proposal. Each element's binding energies are tied to one measured line, so the functionals' agreement on their size shows little, and it's their changes between members that test them. The runs have a frozen core, and on our test molecules r²SCAN's 2p shifts of Al, Si, P and S were on average 6 to 7% larger than all-electron PySCF's, by up to 0.6 eV, and some metals' were off by as large a share or more. A small shift whose initial- and final-state parts nearly cancel can be off by a larger one. A member with unlike atoms of an element gives the sort that its note names. Unless the quantity names an element, that atom can be of another element from one member to the next, as the one that binds comes first. Outside metals each face has its own zero, its vacuum level, so a change of binding energy between faces includes that of their potentials, and spectra wouldn't show it as it stands. Members can differ in their site and coverage, and their own records have the known errors."], "members": [{"member": "Si(100)-(2×1), with one Cl on each dimer atom", "note": "3d5/2 of Mo in Cl2MoO2, bonded to 2 O and 2 Cl, and to Cl of the surface; its own record has a doubt; its sort is unchecked against measurements. Its energy was slow to settle, probably as electrons drifted into a level that the hole pulls down, so every functional's value may include some or all of that transfer.", "r²SCAN": 236.95, "HSE06": 237.78, "PBEsol": 236.5}, {"member": "Si₀.₅Ge₀.₅(100)-(2×1), with one Cl on each dimer atom", "note": "3d5/2 of Mo in Cl2MoO2, bonded to 2 O and 2 Cl, and to Cl of the surface; its own record has a doubt; its sort is unchecked against measurements. Its energy was slow to settle, probably as electrons drifted into a level that the hole pulls down, so every functional's value may include some or all of that transfer.", "r²SCAN": 237.01, "HSE06": 237.8, "PBEsol": 236.55}], "agreement": {"margin": 0.1, "all methods": {"on_each_member's_sign": {"agree": 2, "disagree": 0}, "on_each_pair's_order": {"agree": 0, "disagree": 0, "too_close_to_tell": 1}}, "HSE06 against r²SCAN": {"on_each_member's_sign": {"agree": 2, "disagree": 0}, "on_each_pair's_order": {"agree": 0, "disagree": 0, "too_close_to_tell": 1}, "mean_difference": 0.81, "mean_absolute_difference_as_percent_of_the_mean_size": 0.3, "mean_absolute_difference_in_changes_between_members_as_percent_of_their_mean_size": null}, "PBEsol against r²SCAN": {"on_each_member's_sign": {"agree": 2, "disagree": 0}, "on_each_pair's_order": {"agree": 0, "disagree": 0, "too_close_to_tell": 1}, "mean_difference": -0.455, "mean_absolute_difference_as_percent_of_the_mean_size": 0.2, "mean_absolute_difference_in_changes_between_members_as_percent_of_their_mean_size": null}}}, {"quantity": "shift from free MoO2Cl2's Mo bonded to 2 O and 2 Cl, in eV", "methods_and_checks": ["Plane-wave PAW DFT in VASP 6.6.1, as the difference of total energies with and without a core hole, corrected on a surface for the hole's periodic images. Each functional takes the same structure, which r²SCAN+rVV10 in our DFT code relaxed, mostly from a learned potential's proposal. Each element's binding energies are tied to one measured line, so the functionals' agreement on their size shows little, and it's their changes between members that test them. The runs have a frozen core, and on our test molecules r²SCAN's 2p shifts of Al, Si, P and S were on average 6 to 7% larger than all-electron PySCF's, by up to 0.6 eV, and some metals' were off by as large a share or more. A small shift whose initial- and final-state parts nearly cancel can be off by a larger one. A member with unlike atoms of an element gives the sort that its note names. Unless the quantity names an element, that atom can be of another element from one member to the next, as the one that binds comes first. Outside metals each face has its own zero, its vacuum level, so a change of binding energy between faces includes that of their potentials, and spectra wouldn't show it as it stands. Members can differ in their site and coverage, and their own records have the known errors."], "members": [{"member": "Si(100)-(2×1), with one Cl on each dimer atom", "note": "3d5/2 of Mo in Cl2MoO2, bonded to 2 O and 2 Cl, and to Cl of the surface; counted from free MoO2Cl2's Mo bonded to 2 O and 2 Cl; its own record has a doubt; its sort is unchecked against measurements. Its energy was slow to settle, probably as electrons drifted into a level that the hole pulls down, so every functional's value may include some or all of that transfer.", "r²SCAN": -2.66, "HSE06": -2.49, "PBEsol": -2.64}, {"member": "Si₀.₅Ge₀.₅(100)-(2×1), with one Cl on each dimer atom", "note": "3d5/2 of Mo in Cl2MoO2, bonded to 2 O and 2 Cl, and to Cl of the surface; counted from free MoO2Cl2's Mo bonded to 2 O and 2 Cl; its own record has a doubt; its sort is unchecked against measurements. Its energy was slow to settle, probably as electrons drifted into a level that the hole pulls down, so every functional's value may include some or all of that transfer.", "r²SCAN": -2.6, "HSE06": -2.48, "PBEsol": -2.59}], "agreement": {"margin": 0.1, "all methods": {"on_each_member's_sign": {"agree": 2, "disagree": 0}, "on_each_pair's_order": {"agree": 0, "disagree": 0, "too_close_to_tell": 1}}, "HSE06 against r²SCAN": {"on_each_member's_sign": {"agree": 2, "disagree": 0}, "on_each_pair's_order": {"agree": 0, "disagree": 0, "too_close_to_tell": 1}, "mean_difference": 0.145, "mean_absolute_difference_as_percent_of_the_mean_size": 5.5, "mean_absolute_difference_in_changes_between_members_as_percent_of_their_mean_size": null}, "PBEsol against r²SCAN": {"on_each_member's_sign": {"agree": 2, "disagree": 0}, "on_each_pair's_order": {"agree": 0, "disagree": 0, "too_close_to_tell": 1}, "mean_difference": 0.015, "mean_absolute_difference_as_percent_of_the_mean_size": 0.6, "mean_absolute_difference_in_changes_between_members_as_percent_of_their_mean_size": null}}}, {"quantity": "O 1s binding energy from the clean face's vacuum level, in eV", "methods_and_checks": ["Plane-wave PAW DFT in VASP 6.6.1, as the difference of total energies with and without a core hole, corrected on a surface for the hole's periodic images. Each functional takes the same structure, which r²SCAN+rVV10 in our DFT code relaxed, mostly from a learned potential's proposal. Each element's binding energies are tied to one measured line, so the functionals' agreement on their size shows little, and it's their changes between members that test them. The runs have a frozen core, and on our test molecules r²SCAN's 2p shifts of Al, Si, P and S were on average 6 to 7% larger than all-electron PySCF's, by up to 0.6 eV, and some metals' were off by as large a share or more. A small shift whose initial- and final-state parts nearly cancel can be off by a larger one. A member with unlike atoms of an element gives the sort that its note names. Unless the quantity names an element, that atom can be of another element from one member to the next, as the one that binds comes first. Outside metals each face has its own zero, its vacuum level, so a change of binding energy between faces includes that of their potentials, and spectra wouldn't show it as it stands. Members can differ in their site and coverage, and their own records have the known errors."], "members": [{"member": "Si(100)-(2×1), with one Cl on each dimer atom", "note": "1s of O in Cl2MoO2, bonded to Mo, and to Si of the surface; its own record has a doubt; its sort is unchecked against measurements. Its energy was slow to settle, probably as electrons drifted into a level that the hole pulls down, so every functional's value may include some or all of that transfer.", "r²SCAN": 536.59, "HSE06": 536.71, "PBEsol": 536.61}, {"member": "Si₀.₅Ge₀.₅(100)-(2×1), with one Cl on each dimer atom", "note": "1s of O in Cl2MoO2, bonded to Mo, and to Si of the surface; its own record has a doubt; its sort is unchecked against measurements. Its energy was slow to settle, probably as electrons drifted into a level that the hole pulls down, so every functional's value may include some or all of that transfer.", "r²SCAN": 536.74, "HSE06": 536.84, "PBEsol": 536.73}], "agreement": {"margin": 0.1, "all methods": {"on_each_member's_sign": {"agree": 2, "disagree": 0}, "on_each_pair's_order": {"agree": 1, "disagree": 0}}, "HSE06 against r²SCAN": {"on_each_member's_sign": {"agree": 2, "disagree": 0}, "on_each_pair's_order": {"agree": 1, "disagree": 0}, "mean_difference": 0.11, "mean_absolute_difference_as_percent_of_the_mean_size": 0.0, "mean_absolute_difference_in_changes_between_members_as_percent_of_their_mean_size": 13.3}, "PBEsol against r²SCAN": {"on_each_member's_sign": {"agree": 2, "disagree": 0}, "on_each_pair's_order": {"agree": 1, "disagree": 0}, "mean_difference": 0.005, "mean_absolute_difference_as_percent_of_the_mean_size": 0.0, "mean_absolute_difference_in_changes_between_members_as_percent_of_their_mean_size": 20.0}}}, {"quantity": "shift from free MoO2Cl2's O bonded to Mo, in eV", "methods_and_checks": ["Plane-wave PAW DFT in VASP 6.6.1, as the difference of total energies with and without a core hole, corrected on a surface for the hole's periodic images. Each functional takes the same structure, which r²SCAN+rVV10 in our DFT code relaxed, mostly from a learned potential's proposal. Each element's binding energies are tied to one measured line, so the functionals' agreement on their size shows little, and it's their changes between members that test them. The runs have a frozen core, and on our test molecules r²SCAN's 2p shifts of Al, Si, P and S were on average 6 to 7% larger than all-electron PySCF's, by up to 0.6 eV, and some metals' were off by as large a share or more. A small shift whose initial- and final-state parts nearly cancel can be off by a larger one. A member with unlike atoms of an element gives the sort that its note names. Unless the quantity names an element, that atom can be of another element from one member to the next, as the one that binds comes first. Outside metals each face has its own zero, its vacuum level, so a change of binding energy between faces includes that of their potentials, and spectra wouldn't show it as it stands. Members can differ in their site and coverage, and their own records have the known errors."], "members": [{"member": "Si(100)-(2×1), with one Cl on each dimer atom", "note": "1s of O in Cl2MoO2, bonded to Mo, and to Si of the surface; counted from free MoO2Cl2's O bonded to Mo; its own record has a doubt; its sort is unchecked against measurements. Its energy was slow to settle, probably as electrons drifted into a level that the hole pulls down, so every functional's value may include some or all of that transfer.", "r²SCAN": -1.81, "HSE06": -1.73, "PBEsol": -1.86}, {"member": "Si₀.₅Ge₀.₅(100)-(2×1), with one Cl on each dimer atom", "note": "1s of O in Cl2MoO2, bonded to Mo, and to Si of the surface; counted from free MoO2Cl2's O bonded to Mo; its own record has a doubt; its sort is unchecked against measurements. Its energy was slow to settle, probably as electrons drifted into a level that the hole pulls down, so every functional's value may include some or all of that transfer.", "r²SCAN": -1.65, "HSE06": -1.61, "PBEsol": -1.74}], "agreement": {"margin": 0.1, "all methods": {"on_each_member's_sign": {"agree": 2, "disagree": 0}, "on_each_pair's_order": {"agree": 1, "disagree": 0}}, "HSE06 against r²SCAN": {"on_each_member's_sign": {"agree": 2, "disagree": 0}, "on_each_pair's_order": {"agree": 1, "disagree": 0}, "mean_difference": 0.06, "mean_absolute_difference_as_percent_of_the_mean_size": 3.5, "mean_absolute_difference_in_changes_between_members_as_percent_of_their_mean_size": 25.0}, "PBEsol against r²SCAN": {"on_each_member's_sign": {"agree": 2, "disagree": 0}, "on_each_pair's_order": {"agree": 1, "disagree": 0}, "mean_difference": -0.07, "mean_absolute_difference_as_percent_of_the_mean_size": 4.0, "mean_absolute_difference_in_changes_between_members_as_percent_of_their_mean_size": 25.0}}}, {"quantity": "Cl 2p3/2 binding energy from the clean face's vacuum level, in eV", "methods_and_checks": ["Plane-wave PAW DFT in VASP 6.6.1, as the difference of total energies with and without a core hole, corrected on a surface for the hole's periodic images. Each functional takes the same structure, which r²SCAN+rVV10 in our DFT code relaxed, mostly from a learned potential's proposal. Each element's binding energies are tied to one measured line, so the functionals' agreement on their size shows little, and it's their changes between members that test them. The runs have a frozen core, and on our test molecules r²SCAN's 2p shifts of Al, Si, P and S were on average 6 to 7% larger than all-electron PySCF's, by up to 0.6 eV, and some metals' were off by as large a share or more. A small shift whose initial- and final-state parts nearly cancel can be off by a larger one. A member with unlike atoms of an element gives the sort that its note names. Unless the quantity names an element, that atom can be of another element from one member to the next, as the one that binds comes first. Outside metals each face has its own zero, its vacuum level, so a change of binding energy between faces includes that of their potentials, and spectra wouldn't show it as it stands. Members can differ in their site and coverage, and their own records have the known errors."], "members": [{"member": "Si(100)-(2×1), with one Cl on each dimer atom", "note": "2p3/2 of Cl in Cl2MoO2, bonded to Mo; its own record has a doubt; its sort is unchecked against measurements. Its energy was slow to settle, probably as electrons drifted into a level that the hole pulls down, so every functional's value may include some or all of that transfer.", "r²SCAN": 203.74, "HSE06": 203.94, "PBEsol": 203.72}, {"member": "Si₀.₅Ge₀.₅(100)-(2×1), with one Cl on each dimer atom", "note": "2p3/2 of Cl in Cl2MoO2, bonded to Mo; its own record has a doubt; its sort is unchecked against measurements. Its energy was slow to settle, probably as electrons drifted into a level that the hole pulls down, so every functional's value may include some or all of that transfer.", "r²SCAN": 203.78, "HSE06": 203.95, "PBEsol": 203.75}], "agreement": {"margin": 0.1, "all methods": {"on_each_member's_sign": {"agree": 2, "disagree": 0}, "on_each_pair's_order": {"agree": 0, "disagree": 0, "too_close_to_tell": 1}}, "HSE06 against r²SCAN": {"on_each_member's_sign": {"agree": 2, "disagree": 0}, "on_each_pair's_order": {"agree": 0, "disagree": 0, "too_close_to_tell": 1}, "mean_difference": 0.185, "mean_absolute_difference_as_percent_of_the_mean_size": 0.1, "mean_absolute_difference_in_changes_between_members_as_percent_of_their_mean_size": null}, "PBEsol against r²SCAN": {"on_each_member's_sign": {"agree": 2, "disagree": 0}, "on_each_pair's_order": {"agree": 0, "disagree": 0, "too_close_to_tell": 1}, "mean_difference": -0.025, "mean_absolute_difference_as_percent_of_the_mean_size": 0.0, "mean_absolute_difference_in_changes_between_members_as_percent_of_their_mean_size": null}}}, {"quantity": "shift from free MoO2Cl2's Cl bonded to Mo, in eV", "methods_and_checks": ["Plane-wave PAW DFT in VASP 6.6.1, as the difference of total energies with and without a core hole, corrected on a surface for the hole's periodic images. Each functional takes the same structure, which r²SCAN+rVV10 in our DFT code relaxed, mostly from a learned potential's proposal. Each element's binding energies are tied to one measured line, so the functionals' agreement on their size shows little, and it's their changes between members that test them. The runs have a frozen core, and on our test molecules r²SCAN's 2p shifts of Al, Si, P and S were on average 6 to 7% larger than all-electron PySCF's, by up to 0.6 eV, and some metals' were off by as large a share or more. A small shift whose initial- and final-state parts nearly cancel can be off by a larger one. A member with unlike atoms of an element gives the sort that its note names. Unless the quantity names an element, that atom can be of another element from one member to the next, as the one that binds comes first. Outside metals each face has its own zero, its vacuum level, so a change of binding energy between faces includes that of their potentials, and spectra wouldn't show it as it stands. Members can differ in their site and coverage, and their own records have the known errors."], "members": [{"member": "Si(100)-(2×1), with one Cl on each dimer atom", "note": "2p3/2 of Cl in Cl2MoO2, bonded to Mo; counted from free MoO2Cl2's Cl bonded to Mo; its own record has a doubt; its sort is unchecked against measurements. Its energy was slow to settle, probably as electrons drifted into a level that the hole pulls down, so every functional's value may include some or all of that transfer.", "r²SCAN": -2.8, "HSE06": -2.65, "PBEsol": -2.85}, {"member": "Si₀.₅Ge₀.₅(100)-(2×1), with one Cl on each dimer atom", "note": "2p3/2 of Cl in Cl2MoO2, bonded to Mo; counted from free MoO2Cl2's Cl bonded to Mo; its own record has a doubt; its sort is unchecked against measurements. Its energy was slow to settle, probably as electrons drifted into a level that the hole pulls down, so every functional's value may include some or all of that transfer.", "r²SCAN": -2.77, "HSE06": -2.64, "PBEsol": -2.82}], "agreement": {"margin": 0.1, "all methods": {"on_each_member's_sign": {"agree": 2, "disagree": 0}, "on_each_pair's_order": {"agree": 0, "disagree": 0, "too_close_to_tell": 1}}, "HSE06 against r²SCAN": {"on_each_member's_sign": {"agree": 2, "disagree": 0}, "on_each_pair's_order": {"agree": 0, "disagree": 0, "too_close_to_tell": 1}, "mean_difference": 0.14, "mean_absolute_difference_as_percent_of_the_mean_size": 5.0, "mean_absolute_difference_in_changes_between_members_as_percent_of_their_mean_size": null}, "PBEsol against r²SCAN": {"on_each_member's_sign": {"agree": 2, "disagree": 0}, "on_each_pair's_order": {"agree": 0, "disagree": 0, "too_close_to_tell": 1}, "mean_difference": -0.05, "mean_absolute_difference_as_percent_of_the_mean_size": 1.8, "mean_absolute_difference_in_changes_between_members_as_percent_of_their_mean_size": null}}}, {"quantity": "shift from the substrate's own line, of a surface atom that the species has changed, in eV", "methods_and_checks": ["Plane-wave PAW DFT in VASP 6.6.1, as the difference of total energies with and without a core hole, corrected on a surface for the hole's periodic images. Each functional takes the same structure, which r²SCAN+rVV10 in our DFT code relaxed, mostly from a learned potential's proposal. Each element's binding energies are tied to one measured line, so the functionals' agreement on their size shows little, and it's their changes between members that test them. The runs have a frozen core, and on our test molecules r²SCAN's 2p shifts of Al, Si, P and S were on average 6 to 7% larger than all-electron PySCF's, by up to 0.6 eV, and some metals' were off by as large a share or more. A small shift whose initial- and final-state parts nearly cancel can be off by a larger one. A member with unlike atoms of an element gives the sort that its note names. Unless the quantity names an element, that atom can be of another element from one member to the next, as the one that binds comes first. Outside metals each face has its own zero, its vacuum level, so a change of binding energy between faces includes that of their potentials, and spectra wouldn't show it as it stands. Members can differ in their site and coverage, and their own records have the known errors."], "members": [{"member": "Si(100)-(2×1), with one Cl on each dimer atom", "note": "2p3/2 of surface Si bonded to 3 Si, and to O of the species; its sort is unchecked against measurements", "r²SCAN": 0.83, "HSE06": 0.85, "PBEsol": 0.73}, {"member": "Si₀.₅Ge₀.₅(100)-(2×1), with one Cl on each dimer atom", "note": "2p3/2 of surface Si bonded to Si and 2 Ge, and to O of the species; its sort is unchecked against measurements", "r²SCAN": 0.74, "HSE06": 0.76, "PBEsol": 0.64}], "agreement": {"margin": 0.1, "all methods": {"on_each_member's_sign": {"agree": 2, "disagree": 0}, "on_each_pair's_order": {"agree": 0, "disagree": 0, "too_close_to_tell": 1}}, "HSE06 against r²SCAN": {"on_each_member's_sign": {"agree": 2, "disagree": 0}, "on_each_pair's_order": {"agree": 0, "disagree": 0, "too_close_to_tell": 1}, "mean_difference": 0.02, "mean_absolute_difference_as_percent_of_the_mean_size": 2.5, "mean_absolute_difference_in_changes_between_members_as_percent_of_their_mean_size": null}, "PBEsol against r²SCAN": {"on_each_member's_sign": {"agree": 2, "disagree": 0}, "on_each_pair's_order": {"agree": 0, "disagree": 0, "too_close_to_tell": 1}, "mean_difference": -0.1, "mean_absolute_difference_as_percent_of_the_mean_size": 12.7, "mean_absolute_difference_in_changes_between_members_as_percent_of_their_mean_size": null}}}]}